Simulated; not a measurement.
{"formula": "CuRhO2", "space_group": "R-3m", "property": "point defect", "of": {"defect": "Rh on Cu's site"}, "method": {"name": "r²SCAN supercell at one k-point, searched from several starting structures in PBEsol, corrected for its size, and set against HSE06's band edges", "program": "VASP 6.6.1, with our DFT code for the band edges and the permittivity, and pydefect 0.10.1 for the correction"}, "notes": ["Charges from +4 to −2 were calculated, in a supercell of 72 atoms whose images lie 9.6 Å apart. There, at one mean-value k-point, away from Γ, VASP relaxed 20 defect structures with PBEsol, and then, with r²SCAN, the best at each charge that the defect held. A relaxation stops, often at its first step in the second functional, once it is predicted to gain under 4 meV more in the first or 8 meV in the second, and that gain is counted. One that runs out of steps may have up to 50 meV left. The size correction (after Kumagai and Oba) uses a static permittivity of 9.2 to 12.3 by axis.", "Where Rh has a partly filled d or f shell, its levels are less sure, since r²SCAN misplaces such a shell. This method has missed carriers that trap themselves on low-spin Co in its oxides, so it may miss one on Rh here, and a level near a band edge may in truth be deeper.", "O₂ is taken as no richer than at 1000 K and 1 bar, and all else is at 0 K.", "The remaining notes are on the crystal's structure and ground state.", "r²SCAN puts Cu's and Ag's filled d levels too high, so such a compound's gap is typically 0.8 to 1.5 eV too narrow, and can close."], "caution": "Some of these results are doubtful; see the notes after them.", "structure": {"cell": {"a": 3.085, "c": 17.024}, "sites": [["Cu", "3a", 0, 0, 0], ["Rh", "3b", 0, 0, 0.5], ["O", "6c", 0, 0, 0.1072]], "relaxed_in": "r²SCAN", "starting_structure": "a measured one from the Crystallography Open Database"}, "values": {"host_band_gap_eV": 2.25, "stable_charges": [1, 0, -1], "further_charges_may_be_stable": true, "transition_levels": [{"charges": "+1/0", "above_valence_band_eV": 0.75, "below_conduction_band_eV": 1.5}, {"charges": "0/-1", "above_valence_band_eV": 1.51, "below_conduction_band_eV": 0.74}], "formation_energy_with_fermi_level_at_valence_band_top_eV": {"+1": 0.39, "0": 1.15, "-1": 2.66}, "formation_energy_with_fermi_level_in_mid_gap_eV": 1.15, "growth_for_these_energies": {"favours_the_defect": "most", "chemical_potentials_from_elements_at_0_K_eV": {"Rh": 0.0, "Cu": -0.23}, "in_equilibrium_with": ["elemental Rh", "solid Rh₂O₃ from the Materials Project"]}, "opposite_growth": {"chemical_potentials_from_elements_at_0_K_eV": {"Rh": -0.43, "Cu": -0.31}, "in_equilibrium_with": ["solid CuO from the Materials Project"], "adds_to_formation_energy_eV": 0.35}, "unpaired_electrons": {"+1": 1, "0": 0, "-1": 1}, "capture_of_a_carrier": {"charge_before": 1, "captures": "electron", "zero_phonon_line_eV": 1.5, "relaxation_energy_eV": 0.05, "mean_phonon_energy_meV": null, "huang_rhys_factor": null, "classical_barrier_to_nonradiative_capture_eV": null, "emission_peak_if_radiative_eV": 1.45, "emission_width_at_300_K_eV": 0.12}}, "ground_state": {"method": "r²SCAN", "program": "our DFT code", "energy_above_hull_meV_per_atom": 0, "magnetic_order": "none"}, "notes_on_the_results": {"notes": ["Aligned by the mean electrostatic potential, HSE06's valence-band top lies 0.80 eV below r²SCAN's, and its conduction-band bottom 0.47 eV above r²SCAN's, whose gap is 0.98 eV with the supercell's settings. Unless it is said below, a deep level stays put while those edges move, so its depth changes by that edge's shift.", "It isn't clear whether one of its orbitals shifts with a band edge from r²SCAN to HSE06, which leaves its level (−1/−2) unsettled.", "At a charge of +1, with one unpaired electron and 50% of the atoms' spin on one Rh, it has 2 O at 1.94 Å, where Cu had 2 O at 1.83 Å. At a charge of 0, it has 2 O at 1.95 Å, where Cu had 2 O at 1.83 Å. At a charge of −1, with one unpaired electron and 32% of the atoms' spin on one Rh, it has 2 O at 1.95 Å, where Cu had 2 O at 1.83 Å. At a charge of −2, it has 2 O at 1.94 Å, where Cu had 2 O at 1.83 Å.", "At a charge of +1 the defect can capture an electron from the conduction-band bottom, which frees 1.50 eV. The atoms then move, by 0.6 amu^½ Å in mass-weighted distance, and give 0.05 eV to phonons, so the emission peaks at 1.45 eV. Of that relaxation, 0.02 eV is the correction for the cell's size, mostly for the ions' polarisation beyond it. The motion and its forces are only those within the cell. They relax too little within the cell for the phonons' energy to be told from noise, but by a classical estimate the band is 0.12 eV wide at half its height at 300 K. As it came, that energy is 66 meV, for a Huang–Rhys factor of 0.8, which is only for information. The two states' parabolas cross 10.1 eV up, which is the classical barrier to capture without light. Any error in HSE06's gap passes into these energies. This isn't the light of a transition within Rh's own d or f shells, which wasn't calculated. With so little relaxation the barrier can't be told from noise either. In our tests in GaN, this method's emission peaks were 0.15 to 0.9 eV too low.", "The energy at a charge of −2 turns on whether one of its orbitals shifts with a band edge from r²SCAN to HSE06, so neither that nor its levels are settled. Whether a charge more negative than −1 is stable isn't known, since that turns on an energy that this method can't give.", "These numbers aren't settled, and are only for information. With the Fermi level at the valence-band top, the formation energy came out at 4.65 eV at a charge of −2. Counted from the valence-band top, the runs put the level (−1/−2) at 1.99 eV.", "With the Fermi level at the valence-band top, the formation energy is 1.60 eV at a charge of +2. By these runs that charge is never stable, and in a larger cell the defect may not keep it.", "The level (+1/0) lies inside r²SCAN's own valence band, and would leave the gap if it moved with that edge to HSE06's. Each charge's spin was chosen at a k-point that splits degenerate levels, and in PBEsol unless another came close there, so a higher one may be the true one. Only the nearest neighbours are listed, so longer bonds may be left out."], "on_the_method": {"known_error": "This sort of defect wasn't checked systematically, but donors' levels deeper than 0.1 eV were 0.4 eV from measured ones on average, and anion vacancies' 0.6 eV; formation energies were 0.5 eV off for Schottky and Frenkel pairs, nearly all in halides, and a like calculation of neutral oxygen vacancies was 0.8 eV off."}}, "run_times": {"this_property": ["Our DFT code, r²SCAN single point (4 atoms, 256 k-points): 4 s on 4 vCPUs (AMD EPYC).", "Our DFT code, HSE06 single point with band energies (4 atoms, 432 k-points, bands at 4 k-points): 44 s on 16 vCPUs (AMD EPYC).", "Our DFT code, r²SCAN single point with band energies (4 atoms, 400 k-points, bands at 4 k-points): 6 s on 4 vCPUs (AMD EPYC).", "Our DFT code, r²SCAN DFPT Γ-point phonons, permittivity and Born charges with their ground state (4 atoms, 500 k-points, further k-points of its own for the field's response): 29 s on 4 vCPUs (Intel Xeon Platinum 8488C).", "pydefect, finite-size charge corrections, 21 runs: 2 to 3 s each on 4 vCPUs (AMD EPYC), summing to 47 s.", "Its runs, timed or not, include those on the perfect crystal, and any on an element, but not those behind its hull of competing phases."]}}